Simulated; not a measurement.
{"formula": "TaFe2Ni", "space_group": "P4/mmm", "property": "optical response and colour of a metal", "method": {"name": "r²SCAN", "program": "dft", "known_error": "In our tests on 21 metals, its reflectance near 633 nm missed the measured one by 4 percentage points in the median, but by 19 to 28 in copper, TiN and AuAl₂, and in an earlier test by 38 in VN."}, "notes": ["The spectrum is that of independent particles, without local fields or spin–orbit coupling. The free electrons' damping isn't calculated, but taken as 0.1 eV. The transitions between bands are smeared by 0.1 eV, and their lifetimes, which would smooth peaks and dips, are left out.", "A reflectance is a flat surface's at normal incidence, and the colour is that of its mirror reflection in daylight. They and ε are means over polarisations. The film is free-standing and has that mean ε, and the sunlight is AM1.5G. The sphere is far smaller than the wavelength, and a value for a range is a mean over photon energy.", "These are the figures of the magnetic order that is given, and can change much with that order. The plasma energy and colour can be far off if the moments are false.", "The lowest plasmon is taken as the first energy at which ε₁ rises through zero with an ε₂ under 2, or under 5 if that zero is sharp. The strongest peak of energy loss can lie far higher. Over 8 eV ε₁ often grazes zero, so the plasmon can be many eV wide, and another zero could have counted. Its energy hasn't been tested against measurement.", "The remaining notes are on the crystal's structure and ground state.", "r²SCAN puts the magnetic metals Cr, Fe and Co too low in energy beside many of their compounds, so one that has been made can seem unstable, most of all where that element is among its competing phases.", "r²SCAN can give a metal moments that are too large, or that the real one lacks, and can choose the wrong order."], "values": {"unscreened_plasma_energy_of_free_electrons_eV": 4.16, "least_unscreened_plasma_energy_over_polarisations_eV": 4.07, "polarisation_of_plasmon_and_onset": "none, as they are those of the mean ε", "lowest_plasmon_eV": 16.68, "interband_onset_eV": null, "reflectance_percent": {"450 nm": 58, "550 nm": 60, "633 nm": 55, "650 nm": 55}, "permittivity_at_633_nm": {"ε1": 12, "ε2": 28}, "interband_ε2": {"0.5 eV": 30, "0.75 eV": 30, "1 eV": 24, "1.25 eV": 24, "1.5 eV": 31, "2 eV": 28, "3 eV": 26, "5 eV": 11}, "colour_CIELAB": {"L*": 81, "a*": -4, "b*": 0, "C*": 4}, "sunlight_absorbed_by_an_opaque_piece_percent": 42, "daylight_through_a_10_nm_film_percent": 12, "width_of_hyperbolic_range_eV": 0.0, "absorption_of_a_small_sphere_in_water_um2_per_um3": {"400 to 700 nm": 8.2, "700 to 1350 nm": 3.4}, "mean_interband_ε2_from_800_to_2500_nm": 27}, "structure": {"cell": {"a": 3.647, "c": 3.743}, "sites": [["Ta", "1a", 0, 0, 0], ["Fe", "2e", 0, 0.5, 0.5], ["Ni", "1c", 0.5, 0.5, 0]], "relaxed_in": "r²SCAN", "starting_structure": "a calculated one from the Alexandria database"}, "ground_state": {"method": "r²SCAN", "program": "dft", "energy_above_hull_meV_per_atom": 122, "magnetic_order": "ferromagnetic"}, "notes_on_the_results": {"notes": ["The free electrons' plasma energy is 4.16 eV (4.1 across c and 4.3 along c). The mean ε₁ first rises through zero at 0.73 eV, but with an ε₂ of 35 that is too damped to count as a plasmon. The lowest zero that is sharp, or has little loss, is the plasmon at 16.68 eV.", "Up to 8 eV, the mean ε₂ of the transitions between bands has local peaks of 34 at 1.6 eV and 38 at 2.3 eV. It is already over 1 at 0.3 eV, the lowest energy that is looked at, so no onset is given. A clear window, in which it stays under 1 just above the plasmon, is looked for only where the plasmon lies under 5 eV.", "The absorption of a small sphere of it in water has no strong, clear peak between 0.5 and 5 eV, but rises to 47 μm² per μm³ by 5 eV. The sphere's plasmon needs ε₁ near −3.5 and a small ε₂.", "From 2.85 eV to 3.12 eV, ε₁ is negative for one polarisation and positive for another. But to count as hyperbolic it has to be larger in size than ε₂ in both, and no such range is 0.05 eV wide. Within that stretch it comes nearest at 2.99 eV, where ε is −1.8 + 26i across c and 1.7 + 26i along c."]}, "run_times": {"this_property": ["r²SCAN single point with independent-particle optics (4 atoms, 4,056 k-points, 2,028-point k-mesh for the optics, 70 bands, k·p interpolation between the k-points, spin-polarised): 2.2 min on 4 vCPUs (AMD EPYC)."]}}